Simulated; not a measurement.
{"formula": "La5BiSe4", "space_group": "Immm", "property": "optical response and colour of a metal", "method": {"name": "r²SCAN+rVV10", "program": "dft", "known_error": "In our tests on 21 metals, its reflectance near 633 nm missed the measured one by 4 percentage points in the median, but by 19 to 28 in copper, TiN and AuAl₂, and in an earlier test by 38 in VN."}, "notes": ["The spectrum is that of independent particles, without local fields or spin–orbit coupling. The free electrons' damping isn't calculated, but taken as 0.1 eV. The transitions between bands are smeared by 0.1 eV, and their lifetimes, which would smooth peaks and dips, are left out.", "A reflectance is a flat surface's at normal incidence, and the colour is that of its mirror reflection in daylight. They and ε are means over polarisations. The film is free-standing and has that mean ε, and the sunlight is AM1.5G. The sphere is far smaller than the wavelength, and a value for a range is a mean over photon energy. The dip is the lowest clear local minimum from 390 to 750 nm, and its place is only rough.", "r²SCAN+rVV10 misplaces the f levels of La, so the transitions from or to them are unreliable.", "The lowest plasmon is taken as the first energy at which ε₁ rises through zero with an ε₂ under 2, or under 5 if that zero is sharp. The strongest peak of energy loss can lie far higher. Over 8 eV ε₁ often grazes zero, so the plasmon can be many eV wide, and another zero could have counted. Its energy hasn't been tested against measurement."], "structure": {"cell": {"a": 4.38, "b": 6.214, "c": 21.866}, "sites": [["La", "2a", 0, 0, 0], ["La", "4i", 0, 0, 0.1996], ["La", "4i", 0, 0, 0.3918], ["Bi", "2d", 0.5, 0, 0.5], ["Se", "4j", 0.5, 0, 0.1005], ["Se", "4j", 0.5, 0, 0.2962]], "relaxed_in": "r²SCAN+rVV10", "starting_structure": "a calculated one from the Alexandria database"}, "values": {"unscreened_plasma_energy_of_free_electrons_eV": 4.2, "least_unscreened_plasma_energy_over_polarisations_eV": 3.38, "polarisation_of_plasmon_and_onset": "along b", "lowest_plasmon_eV": 11.02, "interband_onset_eV": null, "reflectance_percent": {"450 nm": 22, "550 nm": 24, "633 nm": 20, "650 nm": 19}, "permittivity_at_633_nm": {"ε1": 2.5, "ε2": 3.9}, "dip_in_reflectance": {"wavelength_nm": 670, "reflectance_percent": 19}, "interband_ε2": {"0.5 eV": 30, "0.75 eV": 8.5, "1 eV": 4.1, "1.25 eV": 2.5, "1.5 eV": 2.5, "2 eV": 3.8, "3 eV": 4.4, "5 eV": 7.4}, "colour_CIELAB": {"L*": 55, "a*": -4, "b*": 1, "C*": 5}, "sunlight_absorbed_by_an_opaque_piece_percent": 54, "daylight_through_a_10_nm_film_percent": 62, "width_of_hyperbolic_range_eV": 0.0, "absorption_of_a_small_sphere_in_water_um2_per_um3": {"400 to 700 nm": 18, "700 to 1350 nm": 23}, "mean_interband_ε2_from_800_to_2500_nm": 6.8}, "ground_state": {"method": "r²SCAN+rVV10", "program": "dft", "energy_above_hull_meV_per_atom": 28, "magnetic_order": "none"}, "notes_on_the_results": {"notes": ["The free electrons' plasma energy is 4.20 eV (4.4 along a, 4.7 along b and 3.4 along c). The plasmon is given for light polarised along b, where the crystal conducts best. That polarisation's ε₁ first rises through zero at 1.64 eV, but with an ε₂ of 2.8 that is too damped to count as a plasmon. With such a loss a zero counts only if its width is under a fifth of its energy, and this one's width is 0.47 eV. The lowest zero that is sharp, or has little loss, is the plasmon at 11.02 eV.", "Up to 8 eV, the mean ε₂ of the transitions between bands has a local peak of 9.3 at 5.7 eV. For light polarised along b, the ε₂ of the transitions between bands is already over 1 at 0.3 eV, the lowest energy that is looked at, so no onset is given. A clear window, in which it stays under 1 just above the plasmon, is looked for only where the plasmon lies under 5 eV.", "At 633 nm, depending on the polarisation, it reflects 24% along a, 19% along b and 17% along c, a contrast of 7 points.", "Between 0.5 and 5 eV, a small sphere of it in water absorbs with its most prominent peak at 1.42 eV, where its cross-section for each volume is 51 μm² per μm³ and ε is −3.3 + 2.4i for the polarisation that absorbs most. The sphere's plasmon needs ε₁ near −3.5 and a small ε₂.", "From 6.23 eV to 6.58 eV, ε₁ is negative for one polarisation and positive for another, and that is the widest of several such stretches. But to count as hyperbolic it has to be larger in size than ε₂ in both, and no such range is 0.05 eV wide. Within that stretch it comes nearest at 6.53 eV, where ε is 0.33 + 7.6i along a, −0.26 + 6.6i along b and −0.32 + 7.1i along c."]}, "run_times": {"this_property": ["r²SCAN+rVV10 single point with independent-particle optics (10 atoms, 240 k-points, 120-point k-mesh for the optics, 210 bands, k·p interpolation between the k-points): 58 s on 16 vCPUs (AMD EPYC)."]}}